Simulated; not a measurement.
{"film": "amorphous In–Zn oxide (In:Zn = 1:1)", "defect": "one added H", "method": "Plane-wave PAW DFT in VASP 6.6.1, with the potentials In_d, Ga_d_GW, Zn, O and H, at 450 eV, in a periodic amorphous cell of about 72 metal atoms, made self-consistent at the one k-point (¼, ¼, ¼). Each run begins with a rough one in PBEsol, which in a charged cell gives a BRMIX warning, as it starts from neutral atoms. Every run is a single point at a structure that r²SCAN relaxed in our DFT code, in a cell that a learned potential had quenched. A defect's structure is a minimum from a search about one site. It needn't be the lowest there, nor its charge the stable one. The cell has one defect for about 100 O, and a uniform background cancels any charge. Its O are matched to the perfect film's by the least movement, which also names any vacant site, and a distance from the defect is from the nearest of that site and its H. r²SCAN and LAK are meta-GGAs, and HSE06 is a screened hybrid. A shift is a core electron's binding energy, as XPS sees it, less its element's mean in the perfect cell. An initial-state shift has no hole, and is that of the depth of r²SCAN's 1s level, for the metals too. A shift with the hole comes from the cost in total energy of taking an electron from one atom's O 1s, In 3d, Ga 2p or Zn 2p shell and out of the cell, while the valence electrons relax, without spin, and the atoms and the other core electrons are held. That cost less the 1s level's depth is set against its mean over eight O, or two atoms of that metal, drawn at random from the perfect cell, and the difference is added to the initial-state shift. A defect's cell is aligned with the perfect one on the levels of the half of the atoms that lie furthest from the defect. The atoms described are any hydroxyl's O, the nearest metal to any H on metal and, where electrons are trapped, the nearby metal or pair of metals whose spheres gain most s electrons in r²SCAN. Beside an H, those must also match the metals that hold the electrons in our DFT code. If that leaves no O or no metal, the most changed one is added, which is that within 4 Å whose 1s level the defect moves most, up or down. In, Ga and Zn count as bonded to O within 2.65, 2.35 and 2.5 Å, and to H within 2.45, 2.2 and 2.25, and H to O within 1.3.", "film's_making": "The film is modelled by 7 cubic, periodic and stoichiometric cells of 162 atoms, with no surface and no hydrogen of their own. A learned potential cooled each from a melt, at 10 K/ps from 1,900 to 700 K, at no pressure. 5 more of this film's cells were dropped for beginning to crystallise. r²SCAN relaxed the cells to zero pressure, though a cube keeps a shear stress of about 1 GPa, and aged them: it put a vacancy (neutral, and +2) or a proton at each O, or a hydride beside each metal atom, relaxed, undid that and relaxed again, and kept any form that was over 0.04 eV lower with no O–O or metal–metal bond. A wider search can still find lower ones. A sputtered or ALD film isn't made so, and its structure may differ.", "known_errors": "An initial-state shift can have the wrong sign beside a defect: in our first 450 or so defects, r²SCAN's hole added 0.4 to 1.0 eV at a hydroxyl, and took 0.3 to 1.0 eV from a metal with trapped electrons, 0.2 ± 0.1 from a hydride's metal and 0.1 ± 0.2 from an O beside a vacancy. Beside a charged defect that was alone, with no free carriers, the shifts would be roughly 0.2 eV higher for each positive charge and lower for each negative one, which can be 100% of them, and that isn't added. The few drawn atoms leave the zero of the shifts with a hole unsure by about 0.04 eV, or 8% of a shift of 0.5 eV. In five defects' cells, a cutoff of 600 eV or four k-points moved r²SCAN's shifts by at most 0.01 eV, or 2% of their mean size. Between gases, such shifts were within about 5% of those of PySCF with all electrons, though each metal had only two or three gases. No larger cell was tried, and no second code has repeated a film.", "lab_check": "Against hydroxyls' measured O 1s shifts in eight crystalline hydroxides and oxyhydroxides, r²SCAN's were 14% (0.16 eV) off on average, mostly too small, which passes our bar of 25%. LAK's and HSE06's were 12% off. In amorphous InGaZnO₄, ZnGa₂O₄ and ZnAl₂O₄, seven separations of O 1s from a metal's line, less the same in that metal's own oxide, were 92% (0.23 eV) off in r²SCAN, which misses that bar, though the sources themselves scatter by 0.1 to 0.3 eV. The shifts of metal–metal bonds in GaSe and InSe had the right sign and were 33% too small, but are too few for a test. No shift at a vacancy or a hydride was checked.", "series": "XPS shifts: added H atoms in amorphous In–Zn oxide (In:Zn = 1:1)", "cell": {"name": "cell 6, site 148", "atoms_with_no_defect": "In36 Zn36 O90", "side_Å": 12.78, "film's_density_g/cm³": 6.32}, "charge": "+1", "hydrogen_is": "a hydroxyl", "atoms_within_4_Å_of_the_defect_or_described_below,_by_their_numbers_in_this_cell,_xyz_in_Å": "H 162: 0.00 0.00 0.00; O 85: -0.96 -0.01 0.23; O 154: 1.74 0.50 -0.10; In 24: -1.08 1.73 1.57; In 5: 2.13 -1.52 -0.61; O 100: 0.60 0.90 2.53; O 148: 0.48 -2.75 -0.46; In 11: -2.35 0.56 -1.50; O 131: -0.85 1.76 -2.15; In 3: -2.35 -1.46 1.29; Zn 69: 0.37 -1.10 2.82; Zn 66: 2.01 1.71 -1.54; O 98: 2.00 -1.66 1.68; O 157: -1.50 -1.17 -2.54; In 7: 2.71 0.43 1.71; Zn 40: -1.26 -2.63 -1.42; O 73: 2.18 -0.78 -2.60; O 145: -2.75 2.18 0.09; O 158: -2.59 0.43 2.40; O 114: -0.90 -2.51 2.42; O 124: -3.76 -0.45 -0.12; Zn 60: -0.56 3.47 -1.52; Zn 43: 0.54 -3.54 1.49; O 96: 1.34 3.58 -0.97; O 107: -2.46 -3.12 0.00", "atoms": [{"line": "O 1s of atom 85", "is": "a hydroxyl's O", "neighbours_(and_how_many_O_each_metal_has)": "In at 2.19 Å (5 O), In at 2.27 Å (6 O), In at 2.29 Å (6 O); H at 0.987 Å", "from_the_defect_Å": 0.99, "in_the_perfect_film": "In at 2.15 Å (6 O), In at 2.15 Å (5 O), Zn at 2.19 Å (4 O), In at 2.20 Å (5 O)", "moved_from_there_Å": 0.41, "initial-state_shift_in_r²SCAN_eV": 0.83, "of_which_the_change_from_the_perfect_film_eV": 0.86, "shift_with_the_hole_eV": {"r²SCAN": 1.5, "LAK": 1.66, "HSE06": 1.54}}, {"line": "In 3d of atom 3", "is": "the most changed metal within 4 Å", "neighbours": "O at 2.10, 2.12, 2.18, 2.21, 2.24 and 2.27 Å; nearest metal Zn at 3.14 Å", "from_the_defect_Å": 3.05, "in_the_perfect_film": "O at 2.10, 2.15, 2.15, 2.17, 2.17 and 2.28 Å; nearest metal Zn at 2.86 Å", "moved_from_there_Å": 0.11, "initial-state_shift_in_r²SCAN_eV": 0.09, "of_which_the_change_from_the_perfect_film_eV": 0.37, "shift_with_the_hole_eV": {"r²SCAN": 0.14, "LAK": 0.16, "HSE06": 0.16}}], "other_atoms_within_4_Å": {"columns": "the atom (and its neighbours), its distance from the defect in Å, its initial-state shift in r²SCAN, and the change in that from the perfect film, in eV", "rows": ["O 154 (In2Zn) 1.81 -0.04 0.31", "In 24 (5 O) 2.57 0.60 0.16", "In 5 (5 O) 2.69 -0.07 0.17", "O 100 (In3Zn) 2.75 0.11 0.17", "O 148 (In2Zn2) 2.83 0.25 -0.01", "In 11 (6 O, was 5 O) 2.84 -0.08 -0.23", "O 131 (InZn2) 2.91 -0.41 0.03", "Zn 69 (4 O) 3.05 0.14 0.15", "Zn 66 (4 O) 3.05 -0.33 0.10", "O 98 (In2Zn3, was In2Zn2) 3.10 0.09 0.17", "O 157 (In2Zn) 3.17 -0.14 0.01", "In 7 (5 O, was 6 O) 3.23 0.24 0.22", "Zn 40 (4 O) 3.25 0.19 0.04", "O 73 (In3) 3.48 -0.37 0.09", "O 145 (In4) 3.51 0.45 0.25", "O 158 (In3Zn) 3.56 0.63 0.17", "O 114 (InZn3) 3.60 0.24 -0.09", "O 124 (In3Zn) 3.79 0.52 0.21", "Zn 60 (4 O) 3.83 0.20 0.14", "Zn 43 (5 O, was 4 O) 3.88 0.29 -0.11", "O 96 (In2Zn2) 3.95 -0.33 0.14", "O 107 (In2Zn2) 3.97 -0.18 0.12"]}, "initial-state_shifts_in_r²SCAN_of_the_cell's_89_O_other_than_a_hydroxyl's": {"mean_change_from_the_perfect_film_of_the_13_within_4_Å_eV": 0.12, "greatest_eV": {"here": 0.63, "at_the_same_sites_in_the_perfect_film": 0.5}, "number_over_+0.8_eV": {"here": 0, "at_the_same_sites_in_the_perfect_film": 0}}, "rough_addition_to_the_shifts_beside_the_defect_if_it_were_alone,_with_no_background_or_free_carriers,_as_a_point_charge_in_the_film's_calculated_static_permittivity_eV": 0.18, "mean_seconds_for_one_hole_on_16_vCPUs,_with_the_last_two_starting_from_r²SCAN's_orbitals": {"the start in PBEsol": 188, "r²SCAN": 326, "LAK": 352, "HSE06": 1770}, "run_times": ["r²SCAN ground state, with core levels and field gradients, in VASP, 2 runs (162 to 163 atoms): 517 to 577 s each on 16 vCPUs (AMD EPYC, Intel Xeon).", "single points with a core hole in r²SCAN, then LAK, then HSE06, in VASP, 2 runs (163 atoms): 2,071 to 3,202 s each on 16 vCPUs (Intel Xeon).", "LAK ground state, with core levels and field gradients, in VASP (163 atoms): 794 s on 16 vCPUs (AMD EPYC).", "HSE06 ground state, with core levels and field gradients, in VASP (163 atoms): 2,155 s on 16 vCPUs (Intel Xeon)."]}